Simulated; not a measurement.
{"formula": "BaNi3As3", "space_group": "Pm-3n", "property": "relaxed structure and formation energy", "method": {"name": "r²SCAN", "program": "dft", "known_error": "On compounds other than oxides and halides in our tests, it missed measured formation enthalpies by 0.06 eV per atom and volumes by 1.6% on average. Its competing phases and elements may have used any of our builds. Put on one zero, their energies agreed within 0.13 meV per atom in nine of ten, but about one magnetic run in fifty ended in another state."}, "notes": ["A learned potential took the relaxation's first steps, and DFT finished it. No distortion of lower symmetry was looked for, except any that an order of spins or orbitals brings, so the crystal may be unstable against one.", "The hull is built from a list of measured and predicted phases of these elements, in the same method. Most of those were relaxed by a learned potential and then loosely by DFT, which in a few left the potential's cell as it was.", "In our tests the cohesive energies of 22 transition metals missed by 0.4 eV per atom on average, and a compound carries its elements' errors in proportion.", "The states at the Fermi level are averaged over about 0.1 eV.", "The formation energy is relative to bcc Ba, ferromagnetic fcc Ni and black As (not its usual form).", "Our list of phases has no other structure of this formula, so none was compared."], "structure": {"cell": {"a": 6.499}, "sites": [["Ba", "2a", 0, 0, 0], ["Ni", "6c", 0.25, 0, 0.5], ["As", "6d", 0.25, 0.5, 0]], "relaxed_in": "r²SCAN", "before_relaxation": {"source": "a calculated one from the Alexandria database", "space_group": "Pm-3n", "cell": {"a": 6.563}, "sites": [["Ba", "2a", 0, 0, 0], ["Ni", "6c", 0.25, 0, 0.5], ["As", "6d", 0.25, 0.5, 0]]}}, "values": {"formation_energy_eV_per_atom": -0.562, "energy_above_hull_meV_per_atom": 65, "cohesive_energy_eV_per_atom": 4.08, "band_gap_eV": 0.0, "states_at_fermi_level_per_eV_per_atom": 0.71, "unenhanced_sommerfeld_coefficient_mJ_per_K2_per_mol_of_atoms": 1.68, "density_g_per_cm3": 6.51, "volume_Å3_per_atom": 19.6, "magnetic_order": "none", "dimensions_of_bonding": 3, "is_polar": false, "nearest_neighbours_Å": {"Ni–As": 2.3, "Ba–Ni": 3.63}, "neighbours": {"Ba": "12 Ni at 3.63 Å and 12 As at 3.63 Å [BaAs₁₂ icosahedron]", "Ni": "4 As at 2.30 Å, 2 Ni at 3.25 Å and 4 Ba at 3.63 Å [NiAs₄ tetrahedron, angles 90 to 120°]", "As": "4 Ni at 2.30 Å and 4 Ba at 3.63 Å"}, "lowest_mixture_of_other_formulas": [{"formula": "BaNi9As5", "space_group": "P6_3/mmc", "share_of_atoms": 0.648, "formation_energy_eV_per_atom": -0.484, "structure_is_from": "the Materials Project"}, {"formula": "Ba3As4", "space_group": "Fdd2", "share_of_atoms": 0.233, "formation_energy_eV_per_atom": -1.203, "structure_is_by_analogy": true}, {"formula": "NiAs2", "space_group": "Pnnm", "share_of_atoms": 0.12, "formation_energy_eV_per_atom": -0.28, "structure_is_from": "the Materials Project"}], "energy_above_that_mixture_meV_per_atom": 65}, "notes_on_the_results": {"notes": ["Through its 12 As, Ba shares faces with 8 Ba and 12 Ni, edges with 6 Ba, and corners with 12 Ni. Through its 4 As, Ni shares faces with 4 Ba, edges with 2 Ni, and corners with 4 Ba and 8 Ni (Ni–As–Ni 120°).", "No lower state came from starting with parallel or opposed spins."]}, "run_times": {"relaxation_and_ground_state": ["The learned potential PET-OMat, first guess at the structure, which DFT may not use (14 atoms): 10 s on 4 vCPUs (AMD EPYC).", "r²SCAN single point, 8 runs (14 atoms): from 5 s (128 k-points, light settings) to 21 s (128 k-points, spin-polarised, light settings) on 4 vCPUs (AMD EPYC), summing to 86 s.", "r²SCAN single point, 3 runs (28 atoms, spin-polarised, light settings): from 29 s (4×4×4 k-mesh) to 36 s (64 k-points) on 16 vCPUs (Intel Xeon), summing to 95 s.", "r²SCAN relaxation (14 atoms, 128 k-points, 4 steps): 9 s on 4 vCPUs (AMD EPYC).", "r²SCAN single point with band energies, 2 runs (14 atoms, 256 k-points, bands at 48 k-points): 13 to 17 s each on 16 vCPUs (Intel Xeon).", "Together these used 40 vCPU-minutes."]}}